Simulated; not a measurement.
{"material": "amorphous Be₀.₆Y₀.₄O₁.₂ on GaN", "family": "amorphous insulators on GaN and silicon carbide", "design": {"channel": "GaN", "host": "Be", "guest": "Y", "share": 0.4, "nitrogen": 0}, "what": "one periodic stack of amorphous Be₀.₆Y₀.₄O₁.₂ and GaN(0001), with two interfaces", "formula": "Be36Ga120Y24H18N120O81", "method": "Quenched from the melt with the learned potential PET-MAD, and partly relaxed in r²SCAN with the channel's inner planes held. The barriers use this stack's line-up, HSE06 edges for the channel, and dielectric-dependent PBE0 edges for the vibrating glass. The channel is two mirrored halves, whose backs are capped with hydrogen and face each other across a gap.", "check_against_measurements": {"summary": "Barriers for holes were compared with 18 photoemission values from three groups, mostly of simple oxides on GaN. A change of insulator within one group's values was 0.63 eV off, against 1.03 eV for predicting no change, but among the metal oxides alone it was hardly better than predicting no change. Barriers for electrons failed the same check (1.6 eV off, no better than no change), and oxynitrides, the interface's own dipole and the other properties are unchecked.", "properties": {"barrier for holes": {"bar": "missed, with an error in a change of 0.63 eV, where 0.5 was allowed and predicting no change gives 1.03", "least_change_taken_as_resolved": "0.65 eV"}}, "failed": {"barrier for electrons": "an error in a change of 1.63 eV, against a bar of 0.50 and 1.60 for predicting no change"}}, "known_limit": "Against 12 measured cases on GaN and SiC, ten of this method's conduction edges were within about 0.8 eV, as often high as low. MgO's was about 3 eV too low, and that of an oxide of Al and Ti 1.5 eV too high. So a change in the barrier for electrons between insulators was no better than predicting none.", "caveats": ["By our own rule, a cell is partly crystallised if its cations' strongest Bragg peak is over half a perfect crystal's. Glassy ones have 0.15 to 0.4 of it, and some lie between.", "The hybrid's gaps of these glasses can miss those of real films by about 2 eV either way. Silica's is 9.9 eV against a measured 8.9 (Afanas'ev and Stesmans, 2000), and MgO's barriers on GaN are 2.3 eV for holes and 0.1 for electrons, against a measured 1.2 and 2.8 (Supardan and colleagues, 2019)."], "quench_ps": 13.8, "partly_crystallised": false, "strongest_bragg_peak_of_the_cations": 0.12, "barriers_ev": {"electrons": 1.997, "holes": 1.562}, "r2scan_gap_at_one_k_point_ev": 2.326, "largest_force_left_ev_angstrom": 0.062, "structure_from_learned_potential": {"lattice_angstrom": [[9.567, 5.524, 0.0], [-9.567, 5.524, 0.0], [0.0, 0.0, 45.393]], "sites_fractional": [["Ga", 0.0095, 0.505, 0.6161], ["Ga", 0.1674, 0.8363, 0.6171], ["Ga", 0.997, 0.9911, 0.6182], ["Ga", 0.1623, 0.3269, 0.6195], ["Ga", 0.3332, 0.6727, 0.6185], ["Ga", 0.3331, 0.1628, 0.6165], ["Ga", 0.4997, 0.4952, 0.6222], ["Ga", 0.6697, 0.8321, 0.6174], ["Ga", 0.5082, 0.0088, 0.6172], ["Ga", 0.675, 0.3356, 0.6174], ["Ga", 0.8353, 0.6605, 0.6169], ["Ga", 0.8362, 0.1686, 0.6154], ["N", 0.171, 0.6727, 0.6025], ["N", 0.3368, 0.9982, 0.6035], ["N", 0.1632, 0.1619, 0.604], ["N", 0.3335, 0.4998, 0.6073], ["N", 0.5042, 0.8361, 0.6045], ["N", 0.503, 0.3326, 0.6052], ["N", 0.6656, 0.6611, 0.6055], ["N", 0.8356, 0.9996, 0.6036], ["N", 0.6716, 0.1706, 0.6019], ["N", 0.8387, 0.4989, 0.6023], ["N", 0.9993, 0.8291, 0.6027], ["N", 0.005, 0.3361, 0.6032], ["Ga", 0.1674, 0.6678, 0.5603], ["Ga", 0.3338, 0.9995, 0.5606], ["Ga", 0.1656, 0.166, 0.5611], ["Ga", 0.3336, 0.4998, 0.5624], ["Ga", 0.5004, 0.8338, 0.5612], ["Ga", 0.501, 0.3339, 0.5616], ["Ga", 0.666, 0.6651, 0.5616], ["Ga", 0.8339, 0.9997, 0.5607], ["Ga", 0.6671, 0.1674, 0.5599], ["Ga", 0.834, 0.4997, 0.5602], ["Ga", 0.0, 0.8328, 0.5603], ["Ga", 0.0012, 0.3341, 0.5605], ["N", 0.0, 0.5, 0.5468], ["N", 0.1667, 0.8333, 0.5468], ["N", 0.0, 0.0, 0.5468], ["N", 0.1667, 0.3333, 0.5468], ["N", 0.3333, 0.6667, 0.5468], ["N", 0.3333, 0.1667, 0.5468], ["N", 0.5, 0.5, 0.5468], ["N", 0.6667, 0.8333, 0.5468], ["N", 0.5, 0.0, 0.5468], ["N", 0.6667, 0.3333, 0.5468], ["N", 0.8333, 0.6667, 0.5468], ["N", 0.8333, 0.1667, 0.5468], ["Ga", 0.0, 0.5, 0.5037], ["Ga", 0.1667, 0.8333, 0.5037], ["Ga", 0.0, 0.0, 0.5037], ["Ga", 0.1667, 0.3333, 0.5037], ["Ga", 0.3333, 0.6667, 0.5037], ["Ga", 0.3333, 0.1667, 0.5037], ["Ga", 0.5, 0.5, 0.5037], ["Ga", 0.6667, 0.8333, 0.5037], ["Ga", 0.5, 0.0, 0.5037], ["Ga", 0.6667, 0.3333, 0.5037], ["Ga", 0.8333, 0.6667, 0.5037], ["Ga", 0.8333, 0.1667, 0.5037], ["N", 0.1667, 0.6667, 0.4896], ["N", 0.3333, 1.0, 0.4896], ["N", 0.1667, 0.1667, 0.4896], ["N", 0.3333, 0.5, 0.4896], ["N", 0.5, 0.8333, 0.4896], ["N", 0.5, 0.3333, 0.4896], ["N", 0.6667, 0.6667, 0.4896], ["N", 0.8333, 1.0, 0.4896], ["N", 0.6667, 0.1667, 0.4896], ["N", 0.8333, 0.5, 0.4896], ["N", 0.0, 0.8333, 0.4896], ["N", 1.0, 0.3333, 0.4896], ["Ga", 0.1667, 0.6667, 0.4465], ["Ga", 0.3333, 1.0, 0.4465], ["Ga", 0.1667, 0.1667, 0.4465], ["Ga", 0.3333, 0.5, 0.4465], ["Ga", 0.5, 0.8333, 0.4465], ["Ga", 0.5, 0.3333, 0.4465], ["Ga", 0.6667, 0.6667, 0.4465], ["Ga", 0.8333, 1.0, 0.4465], ["Ga", 0.6667, 0.1667, 0.4465], ["Ga", 0.8333, 0.5, 0.4465], ["Ga", 0.0, 0.8333, 0.4465], ["Ga", 1.0, 0.3333, 0.4465], ["N", 0.0, 0.5, 0.4324], ["N", 0.1667, 0.8333, 0.4324], ["N", 0.0, 0.0, 0.4324], ["N", 0.1667, 0.3333, 0.4324], ["N", 0.3333, 0.6667, 0.4324], ["N", 0.3333, 0.1667, 0.4324], ["N", 0.5, 0.5, 0.4324], ["N", 0.6667, 0.8333, 0.4324], ["N", 0.5, 0.0, 0.4324], ["N", 0.6667, 0.3333, 0.4324], ["N", 0.8333, 0.6667, 0.4324], ["N", 0.8333, 0.1667, 0.4324], ["Ga", 0.0, 0.5, 0.3892], ["Ga", 0.1667, 0.8333, 0.3892], ["Ga", 0.0, 0.0, 0.3892], ["Ga", 0.1667, 0.3333, 0.3892], ["Ga", 0.3333, 0.6667, 0.3892], ["Ga", 0.3333, 0.1667, 0.3892], ["Ga", 0.5, 0.5, 0.3892], ["Ga", 0.6667, 0.8333, 0.3892], ["Ga", 0.5, 0.0, 0.3892], ["Ga", 0.6667, 0.3333, 0.3892], ["Ga", 0.8333, 0.6667, 0.3892], ["Ga", 0.8333, 0.1667, 0.3892], ["N", 0.1667, 0.6667, 0.3751], ["N", 0.3333, 1.0, 0.3751], ["N", 0.1667, 0.1667, 0.3751], ["N", 0.3333, 0.5, 0.3751], ["N", 0.5, 0.8333, 0.3751], ["N", 0.5, 0.3333, 0.3751], ["N", 0.6667, 0.6667, 0.3751], ["N", 0.8333, 1.0, 0.3751], ["N", 0.6667, 0.1667, 0.3751], ["N", 0.8333, 0.5, 0.3751], ["N", 0.0, 0.8333, 0.3751], ["N", 1.0, 0.3333, 0.3751], ["H", 0.3333, 1.0, 0.3527], ["H", 0.1667, 0.1667, 0.3527], ["H", 0.3333, 0.5, 0.3527], ["H", 0.5, 0.8333, 0.3527], ["H", 0.6667, 0.6667, 0.3527], ["H", 0.6667, 0.1667, 0.3527], ["H", 0.8333, 0.5, 0.3527], ["H", 0.0, 0.8333, 0.3527], ["H", 1.0, 0.3333, 0.3527], ["Ga", 0.9943, 0.498, 0.9989], ["Ga", 0.1741, 0.834, 0.0002], ["Ga", 0.9959, 0.9918, 0.0014], ["Ga", 0.1668, 0.3381, 0.9997], ["Ga", 0.33, 0.6671, 0.0007], ["Ga", 0.3267, 0.1617, 0.9986], ["Ga", 0.4965, 0.4902, 0.0023], ["Ga", 0.6584, 0.8188, 0.9986], ["Ga", 0.5134, 0.0012, 0.999], ["Ga", 0.6609, 0.3248, 0.0013], ["Ga", 0.823, 0.6544, 0.0015], ["Ga", 0.8415, 0.164, 0.9996], ["N", 0.1614, 0.6625, 0.0142], ["N", 0.341, 0.0021, 0.0131], ["N", 0.1619, 0.1649, 0.0136], ["N", 0.3342, 0.5009, 0.0146], ["N", 0.5004, 0.8304, 0.0143], ["N", 0.4933, 0.3223, 0.0149], ["N", 0.6624, 0.6593, 0.0155], ["N", 0.8266, 0.9892, 0.0132], ["N", 0.6751, 0.166, 0.0142], ["N", 0.8271, 0.4928, 0.0152], ["N", 0.9976, 0.824, 0.0132], ["N", 0.9998, 0.3351, 0.0143], ["Ga", 0.1657, 0.6657, 0.0571], ["Ga", 0.3353, 0.0011, 0.0566], ["Ga", 0.1668, 0.1673, 0.0569], ["Ga", 0.3333, 0.5003, 0.0574], ["Ga", 0.5005, 0.8332, 0.057], ["Ga", 0.4991, 0.3315, 0.0576], ["Ga", 0.6664, 0.6665, 0.0578], ["Ga", 0.8317, 0.9984, 0.0568], ["Ga", 0.6679, 0.1665, 0.0571], ["Ga", 0.833, 0.4991, 0.0575], ["Ga", 1.0, 0.8318, 0.057], ["Ga", 0.9999, 0.334, 0.057], ["N", 0.0, 0.5, 0.0713], ["N", 0.1667, 0.8333, 0.0713], ["N", 0.0, 0.0, 0.0713], ["N", 0.1667, 0.3333, 0.0713], ["N", 0.3333, 0.6667, 0.0713], ["N", 0.3333, 0.1667, 0.0713], ["N", 0.5, 0.5, 0.0713], ["N", 0.6667, 0.8333, 0.0713], ["N", 0.5, 0.0, 0.0713], ["N", 0.6667, 0.3333, 0.0713], ["N", 0.8333, 0.6667, 0.0713], ["N", 0.8333, 0.1667, 0.0713], ["Ga", 0.0, 0.5, 0.1144], ["Ga", 0.1667, 0.8333, 0.1144], ["Ga", 0.0, 0.0, 0.1144], ["Ga", 0.1667, 0.3333, 0.1144], ["Ga", 0.3333, 0.6667, 0.1144], ["Ga", 0.3333, 0.1667, 0.1144], ["Ga", 0.5, 0.5, 0.1144], ["Ga", 0.6667, 0.8333, 0.1144], ["Ga", 0.5, 0.0, 0.1144], ["Ga", 0.6667, 0.3333, 0.1144], ["Ga", 0.8333, 0.6667, 0.1144], ["Ga", 0.8333, 0.1667, 0.1144], ["N", 0.1667, 0.6667, 0.1285], ["N", 0.3333, 1.0, 0.1285], ["N", 0.1667, 0.1667, 0.1285], ["N", 0.3333, 0.5, 0.1285], ["N", 0.5, 0.8333, 0.1285], ["N", 0.5, 0.3333, 0.1285], ["N", 0.6667, 0.6667, 0.1285], ["N", 0.8333, 1.0, 0.1285], ["N", 0.6667, 0.1667, 0.1285], ["N", 0.8333, 0.5, 0.1285], ["N", 0.0, 0.8333, 0.1285], ["N", 1.0, 0.3333, 0.1285], ["Ga", 0.1667, 0.6667, 0.1716], ["Ga", 0.3333, 1.0, 0.1716], ["Ga", 0.1667, 0.1667, 0.1716], ["Ga", 0.3333, 0.5, 0.1716], ["Ga", 0.5, 0.8333, 0.1716], ["Ga", 0.5, 0.3333, 0.1716], ["Ga", 0.6667, 0.6667, 0.1716], ["Ga", 0.8333, 1.0, 0.1716], ["Ga", 0.6667, 0.1667, 0.1716], ["Ga", 0.8333, 0.5, 0.1716], ["Ga", 0.0, 0.8333, 0.1716], ["Ga", 1.0, 0.3333, 0.1716], ["N", 0.0, 0.5, 0.1857], ["N", 0.1667, 0.8333, 0.1857], ["N", 0.0, 0.0, 0.1857], ["N", 0.1667, 0.3333, 0.1857], ["N", 0.3333, 0.6667, 0.1857], ["N", 0.3333, 0.1667, 0.1857], ["N", 0.5, 0.5, 0.1857], ["N", 0.6667, 0.8333, 0.1857], ["N", 0.5, 0.0, 0.1857], ["N", 0.6667, 0.3333, 0.1857], ["N", 0.8333, 0.6667, 0.1857], ["N", 0.8333, 0.1667, 0.1857], ["Ga", 0.0, 0.5, 0.2289], ["Ga", 0.1667, 0.8333, 0.2289], ["Ga", 0.0, 0.0, 0.2289], ["Ga", 0.1667, 0.3333, 0.2289], ["Ga", 0.3333, 0.6667, 0.2289], ["Ga", 0.3333, 0.1667, 0.2289], ["Ga", 0.5, 0.5, 0.2289], ["Ga", 0.6667, 0.8333, 0.2289], ["Ga", 0.5, 0.0, 0.2289], ["Ga", 0.6667, 0.3333, 0.2289], ["Ga", 0.8333, 0.6667, 0.2289], ["Ga", 0.8333, 0.1667, 0.2289], ["N", 0.1667, 0.6667, 0.243], ["N", 0.3333, 1.0, 0.243], ["N", 0.1667, 0.1667, 0.243], ["N", 0.3333, 0.5, 0.243], ["N", 0.5, 0.8333, 0.243], ["N", 0.5, 0.3333, 0.243], ["N", 0.6667, 0.6667, 0.243], ["N", 0.8333, 1.0, 0.243], ["N", 0.6667, 0.1667, 0.243], ["N", 0.8333, 0.5, 0.243], ["N", 0.0, 0.8333, 0.243], ["N", 1.0, 0.3333, 0.243], ["H", 0.3333, 1.0, 0.2654], ["H", 0.1667, 0.1667, 0.2654], ["H", 0.3333, 0.5, 0.2654], ["H", 0.5, 0.8333, 0.2654], ["H", 0.6667, 0.6667, 0.2654], ["H", 0.6667, 0.1667, 0.2654], ["H", 0.8333, 0.5, 0.2654], ["H", 0.0, 0.8333, 0.2654], ["H", 1.0, 0.3333, 0.2654], ["O", 0.7957, 0.4394, 0.916], ["O", 0.2873, 0.182, 0.888], ["Y", 0.9767, 0.95, 0.7288], ["O", 0.5113, 0.7895, 0.911], ["Be", 0.1729, 0.7026, 0.6694], ["O", 0.1997, 0.0654, 0.7052], ["O", 0.6677, 0.9022, 0.8564], ["Be", 0.3785, 0.8537, 0.7332], ["Y", 0.8588, 0.5788, 0.8743], ["O", 0.8729, 0.4723, 0.703], ["O", 0.1909, 0.6636, 0.8107], ["O", 0.0688, 0.7345, 0.8505], ["Be", 0.9168, 0.0519, 0.9424], ["O", 0.5204, 0.127, 0.9085], ["O", 0.3256, 0.095, 0.7665], ["Be", 0.8301, 0.0039, 0.7746], ["Be", 0.1336, 0.7695, 0.7651], ["O", 0.9473, 0.9197, 0.6571], ["Y", 0.1778, 0.9503, 0.87], ["O", 0.6889, 0.1763, 0.7046], ["Y", 0.9937, 0.4614, 0.7999], ["Be", 0.9806, 0.2539, 0.6724], ["Be", 0.8035, 0.3095, 0.8554], ["O", 0.2875, 0.2419, 0.8143], ["O", 0.1226, 0.37, 0.8037], ["Y", 0.1766, 0.6313, 0.8697], ["Be", 0.9662, 0.4851, 0.9243], ["O", 0.3684, 0.0292, 0.8403], ["Be", 0.3315, 0.4581, 0.8708], ["Be", 0.76, 0.1977, 0.7588], ["Y", 0.472, 0.2893, 0.927], ["Be", 0.8572, 0.508, 0.7404], ["Y", 0.572, 0.6792, 0.8731], ["O", 0.3218, 0.7254, 0.6571], ["O", 0.0959, 0.0788, 0.7735], ["Y", 0.3611, 0.4763, 0.8104], ["O", 0.5895, 0.5767, 0.9136], ["O", 0.2968, 0.1655, 0.9573], ["O", 0.808, 0.8596, 0.764], ["Y", 0.0552, 0.16, 0.8205], ["Be", 0.8423, 0.1214, 0.7171], ["Y", 0.9984, 0.7651, 0.939], ["O", 0.8473, 0.5605, 0.8148], ["Be", 0.7287, 0.4082, 0.823], ["Y", 0.5332, 0.9996, 0.8706], ["Be", 0.5295, 0.1433, 0.7094], ["O", 0.5642, 0.0117, 0.9597], ["O", 0.953, 0.2804, 0.7054], ["O", 0.4858, 0.8078, 0.7254], ["Y", 0.3043, 0.2917, 0.6875], ["Be", 0.2648, 0.2001, 0.7794], ["O", 0.1426, 0.8429, 0.6592], ["Be", 0.8303, 0.3185, 0.7135], ["Be", 0.278, 0.0206, 0.7304], ["O", 0.6551, 0.3232, 0.9603], ["Be", 0.6596, 0.198, 0.8058], ["O", 0.1686, 0.7067, 0.704], ["O", 0.2689, 0.4066, 0.9006], ["O", 0.7279, 0.3526, 0.6576], ["O", 0.9479, 0.7676, 0.7044], ["O", 0.4714, 0.8072, 0.7954], ["O", 0.047, 0.633, 0.9082], ["O", 0.8948, 0.1715, 0.9599], ["Y", 0.8854, 0.9671, 0.8786], ["Be", 0.7872, 0.471, 0.9499], ["Y", 0.4168, 0.9772, 0.7956], ["O", 0.4031, 0.9955, 0.7181], ["O", 0.8046, 0.3008, 0.8182], ["O", 0.5831, 0.3011, 0.8075], ["O", 0.0167, 0.9646, 0.8415], ["O", 0.8435, 0.0007, 0.7009], ["Be", 0.0456, 0.2896, 0.9404], ["O", 0.9987, 0.8732, 0.9011], ["Be", 0.8907, 0.5028, 0.6677], ["O", 0.0401, 0.544, 0.6566], ["O", 0.1165, 0.8442, 0.7949], ["Y", 0.6702, 0.4832, 0.6921], ["Be", 0.1579, 0.9761, 0.7744], ["O", 0.1263, 0.2901, 0.6599], ["Be", 0.6957, 0.9838, 0.8268], ["O", 0.001, 0.9822, 0.9604], ["O", 0.4989, 0.4737, 0.9618], ["O", 0.2561, 0.4236, 0.7177], ["Be", 0.1703, 0.2381, 0.895], ["Be", 0.0613, 0.743, 0.7203], ["Be", 0.3141, 0.6995, 0.7846], ["O", 0.3391, 0.5863, 0.8551], ["O", 0.3124, 0.8512, 0.8872], ["O", 0.6152, 0.1502, 0.7713], ["O", 0.5547, 0.0574, 0.6567], ["O", 0.7741, 0.717, 0.8587], ["O", 0.7144, 0.5098, 0.7404], ["Be", 0.6407, 0.6129, 0.9472], ["Be", 0.9583, 0.2953, 0.882], ["O", 0.1959, 0.8589, 0.9598], ["Y", 0.5702, 0.7426, 0.7641], ["O", 0.0735, 0.1641, 0.9247], ["O", 0.3235, 0.5721, 0.767], ["O", 0.6734, 0.8417, 0.6583], ["O", 0.5953, 0.6215, 0.7989], ["Be", 0.3093, 0.4451, 0.7489], ["O", 0.7795, 0.1892, 0.8786], ["Y", 0.11, 0.503, 0.7211], ["Y", 0.3762, 0.8749, 0.9344], ["O", 0.7852, 0.6188, 0.9594], ["O", 0.0398, 0.2093, 0.87], ["O", 0.4936, 0.4638, 0.6631], ["O", 0.1338, 0.8827, 0.7426], ["O", 0.6065, 0.0568, 0.8241], ["O", 0.8244, 0.1046, 0.7516], ["O", 0.8395, 0.1855, 0.6557], ["O", 0.8544, 0.3574, 0.7504], ["Be", 0.7022, 0.1915, 0.6676], ["O", 0.2886, 0.7971, 0.7617], ["O", 0.3274, 0.6896, 0.9607], ["O", 0.3005, 0.1347, 0.6557], ["Y", 0.736, 0.2015, 0.9283], ["O", 0.3608, 0.3546, 0.764], ["O", 0.6339, 0.7557, 0.9591], ["O", 0.9478, 0.5073, 0.9599], ["O", 0.694, 0.3726, 0.8575], ["Be", 0.642, 0.8478, 0.932], ["Y", 0.5133, 0.8685, 0.6804], ["Be", 0.1193, 0.7497, 0.8191], ["O", 0.5065, 0.2736, 0.7106], ["O", 0.4519, 0.4511, 0.8553], ["Be", 0.9648, 0.7864, 0.6701], ["Be", 0.1427, 0.1079, 0.9469], ["Y", 0.4485, 0.2575, 0.8478], ["Y", 0.8272, 0.7481, 0.8118], ["Y", 0.5465, 0.3248, 0.761], ["O", 0.8515, 0.6309, 0.6574], ["O", 0.984, 0.3513, 0.9164], ["O", 0.8232, 0.0166, 0.8078], ["O", 0.1762, 0.3803, 0.9605], ["Be", 0.2129, 0.004, 0.6739], ["O", 0.7852, 0.9689, 0.9219], ["Be", 0.8221, 0.9278, 0.6713], ["O", 0.0154, 0.6211, 0.7515], ["O", 0.9702, 0.4313, 0.8607], ["Y", 0.374, 0.5479, 0.9378]]}, "structure_after_r2scan": {"lattice_angstrom": [[9.567, 5.524, 0.0], [-9.567, 5.524, 0.0], [0.0, 0.0, 45.393]], "sites_fractional": [["Ga", 0.0097, 0.5078, 0.6164], ["Ga", 0.1675, 0.8391, 0.6173], ["Ga", 0.9969, 0.9937, 0.6182], ["Ga", 0.1617, 0.329, 0.6197], ["Ga", 0.333, 0.6755, 0.6188], ["Ga", 0.3332, 0.1657, 0.6168], ["Ga", 0.4993, 0.4975, 0.6222], ["Ga", 0.6694, 0.8349, 0.6178], ["Ga", 0.508, 0.0115, 0.6173], ["Ga", 0.6749, 0.3384, 0.6173], ["Ga", 0.8351, 0.6629, 0.6171], ["Ga", 0.8359, 0.1711, 0.6156], ["N", 0.171, 0.6752, 0.6026], ["N", 0.3366, 0.0009, 0.6036], ["N", 0.1632, 0.1643, 0.6041], ["N", 0.3331, 0.5021, 0.6074], ["N", 0.5041, 0.8386, 0.6045], ["N", 0.5031, 0.3351, 0.6051], ["N", 0.6656, 0.664, 0.6057], ["N", 0.8353, 0.002, 0.6037], ["N", 0.6716, 0.1732, 0.6019], ["N", 0.8393, 0.5017, 0.6024], ["N", 0.9993, 0.8314, 0.6028], ["N", 0.0047, 0.3387, 0.6033], ["Ga", 0.1674, 0.6681, 0.5603], ["Ga", 0.3337, 0.9997, 0.5607], ["Ga", 0.1655, 0.1663, 0.5612], ["Ga", 0.3334, 0.5001, 0.5625], ["Ga", 0.5004, 0.8341, 0.5613], ["Ga", 0.5008, 0.3341, 0.5616], ["Ga", 0.666, 0.6656, 0.5618], ["Ga", 0.8339, 0.0001, 0.5608], ["Ga", 0.6671, 0.1677, 0.56], ["Ga", 0.8342, 0.5, 0.5602], ["Ga", 1.0, 0.8331, 0.5604], ["Ga", 0.0012, 0.3344, 0.5606], ["N", 0.0, 0.5, 0.5468], ["N", 0.1667, 0.8333, 0.5468], ["N", 0.0, 0.0, 0.5468], ["N", 0.1667, 0.3333, 0.5468], ["N", 0.3333, 0.6667, 0.5468], ["N", 0.3333, 0.1667, 0.5468], ["N", 0.5, 0.5, 0.5468], ["N", 0.6667, 0.8333, 0.5468], ["N", 0.5, 0.0, 0.5468], ["N", 0.6667, 0.3333, 0.5468], ["N", 0.8333, 0.6667, 0.5468], ["N", 0.8333, 0.1667, 0.5468], ["Ga", 0.0, 0.5, 0.5037], ["Ga", 0.1667, 0.8333, 0.5037], ["Ga", 0.0, 0.0, 0.5037], ["Ga", 0.1667, 0.3333, 0.5037], ["Ga", 0.3333, 0.6667, 0.5037], ["Ga", 0.3333, 0.1667, 0.5037], ["Ga", 0.5, 0.5, 0.5037], ["Ga", 0.6667, 0.8333, 0.5037], ["Ga", 0.5, 0.0, 0.5037], ["Ga", 0.6667, 0.3333, 0.5037], ["Ga", 0.8333, 0.6667, 0.5037], ["Ga", 0.8333, 0.1667, 0.5037], ["N", 0.1667, 0.6667, 0.4896], ["N", 0.3333, 1.0, 0.4896], ["N", 0.1667, 0.1667, 0.4896], ["N", 0.3333, 0.5, 0.4896], ["N", 0.5, 0.8333, 0.4896], ["N", 0.5, 0.3333, 0.4896], ["N", 0.6667, 0.6667, 0.4896], ["N", 0.8333, 1.0, 0.4896], ["N", 0.6667, 0.1667, 0.4896], ["N", 0.8333, 0.5, 0.4896], ["N", 0.0, 0.8333, 0.4896], ["N", 1.0, 0.3333, 0.4896], ["Ga", 0.1667, 0.6667, 0.4465], ["Ga", 0.3333, 1.0, 0.4465], ["Ga", 0.1667, 0.1667, 0.4465], ["Ga", 0.3333, 0.5, 0.4465], ["Ga", 0.5, 0.8333, 0.4465], ["Ga", 0.5, 0.3333, 0.4465], ["Ga", 0.6667, 0.6667, 0.4465], ["Ga", 0.8333, 1.0, 0.4465], ["Ga", 0.6667, 0.1667, 0.4465], ["Ga", 0.8333, 0.5, 0.4465], ["Ga", 0.0, 0.8333, 0.4465], ["Ga", 1.0, 0.3333, 0.4465], ["N", 0.0, 0.5, 0.4324], ["N", 0.1667, 0.8333, 0.4324], ["N", 0.0, 0.0, 0.4324], ["N", 0.1667, 0.3333, 0.4324], ["N", 0.3333, 0.6667, 0.4324], ["N", 0.3333, 0.1667, 0.4324], ["N", 0.5, 0.5, 0.4324], ["N", 0.6667, 0.8333, 0.4324], ["N", 0.5, 0.0, 0.4324], ["N", 0.6667, 0.3333, 0.4324], ["N", 0.8333, 0.6667, 0.4324], ["N", 0.8333, 0.1667, 0.4324], ["Ga", 0.0, 0.5, 0.3892], ["Ga", 0.1667, 0.8333, 0.3892], ["Ga", 0.0, 0.0, 0.3892], ["Ga", 0.1667, 0.3333, 0.3892], ["Ga", 0.3333, 0.6667, 0.3892], ["Ga", 0.3333, 0.1667, 0.3892], ["Ga", 0.5, 0.5, 0.3892], ["Ga", 0.6667, 0.8333, 0.3892], ["Ga", 0.5, 0.0, 0.3892], ["Ga", 0.6667, 0.3333, 0.3892], ["Ga", 0.8333, 0.6667, 0.3892], ["Ga", 0.8333, 0.1667, 0.3892], ["N", 0.1667, 0.6667, 0.3751], ["N", 0.3333, 1.0, 0.3751], ["N", 0.1667, 0.1667, 0.3751], ["N", 0.3333, 0.5, 0.3751], ["N", 0.5, 0.8333, 0.3751], ["N", 0.5, 0.3333, 0.3751], ["N", 0.6667, 0.6667, 0.3751], ["N", 0.8333, 1.0, 0.3751], ["N", 0.6667, 0.1667, 0.3751], ["N", 0.8333, 0.5, 0.3751], ["N", 0.0, 0.8333, 0.3751], ["N", 1.0, 0.3333, 0.3751], ["H", 0.3333, 1.0, 0.3527], ["H", 0.1667, 0.1667, 0.3527], ["H", 0.3333, 0.5, 0.3527], ["H", 0.5, 0.8333, 0.3527], ["H", 0.6667, 0.6667, 0.3527], ["H", 0.6667, 0.1667, 0.3527], ["H", 0.8333, 0.5, 0.3527], ["H", 0.0, 0.8333, 0.3527], ["H", 1.0, 0.3333, 0.3527], ["Ga", 0.9936, 0.5, 0.9991], ["Ga", 0.1733, 0.8357, 0.0003], ["Ga", 0.9957, 0.9942, 0.0013], ["Ga", 0.166, 0.3401, 0.9997], ["Ga", 0.3294, 0.6693, 0.0009], ["Ga", 0.3259, 0.1634, 0.9984], ["Ga", 0.4956, 0.492, 0.0023], ["Ga", 0.6578, 0.8207, 0.9988], ["Ga", 0.5126, 0.003, 0.9989], ["Ga", 0.6606, 0.3268, 0.0013], ["Ga", 0.8221, 0.6564, 0.0018], ["Ga", 0.8408, 0.1658, 0.9997], ["N", 0.1609, 0.6645, 0.0144], ["N", 0.3405, 0.004, 0.0131], ["N", 0.1618, 0.1668, 0.0136], ["N", 0.3336, 0.5028, 0.0146], ["N", 0.5001, 0.8326, 0.0144], ["N", 0.4927, 0.3239, 0.0147], ["N", 0.6615, 0.6608, 0.0156], ["N", 0.8265, 0.9912, 0.0133], ["N", 0.6745, 0.1678, 0.0141], ["N", 0.8263, 0.4946, 0.0153], ["N", 0.9972, 0.8262, 0.0132], ["N", 0.9992, 0.3368, 0.0143], ["Ga", 0.1655, 0.6659, 0.0571], ["Ga", 0.3354, 0.0015, 0.0564], ["Ga", 0.1668, 0.1676, 0.0568], ["Ga", 0.3331, 0.5006, 0.0573], ["Ga", 0.5004, 0.8336, 0.057], ["Ga", 0.4989, 0.3316, 0.0574], ["Ga", 0.6661, 0.6666, 0.0578], ["Ga", 0.8316, 0.9986, 0.0567], ["Ga", 0.6679, 0.1666, 0.057], ["Ga", 0.8328, 0.4992, 0.0576], ["Ga", 0.9997, 0.8319, 0.0569], ["Ga", 0.9999, 0.3342, 0.057], ["N", 0.0, 0.5, 0.0713], ["N", 0.1667, 0.8333, 0.0713], ["N", 0.0, 0.0, 0.0713], ["N", 0.1667, 0.3333, 0.0713], ["N", 0.3333, 0.6667, 0.0713], ["N", 0.3333, 0.1667, 0.0713], ["N", 0.5, 0.5, 0.0713], ["N", 0.6667, 0.8333, 0.0713], ["N", 0.5, 0.0, 0.0713], ["N", 0.6667, 0.3333, 0.0713], ["N", 0.8333, 0.6667, 0.0713], ["N", 0.8333, 0.1667, 0.0713], ["Ga", 0.0, 0.5, 0.1144], ["Ga", 0.1667, 0.8333, 0.1144], ["Ga", 0.0, 0.0, 0.1144], ["Ga", 0.1667, 0.3333, 0.1144], ["Ga", 0.3333, 0.6667, 0.1144], ["Ga", 0.3333, 0.1667, 0.1144], ["Ga", 0.5, 0.5, 0.1144], ["Ga", 0.6667, 0.8333, 0.1144], ["Ga", 0.5, 0.0, 0.1144], ["Ga", 0.6667, 0.3333, 0.1144], ["Ga", 0.8333, 0.6667, 0.1144], ["Ga", 0.8333, 0.1667, 0.1144], ["N", 0.1667, 0.6667, 0.1285], ["N", 0.3333, 1.0, 0.1285], ["N", 0.1667, 0.1667, 0.1285], ["N", 0.3333, 0.5, 0.1285], ["N", 0.5, 0.8333, 0.1285], ["N", 0.5, 0.3333, 0.1285], ["N", 0.6667, 0.6667, 0.1285], ["N", 0.8333, 1.0, 0.1285], ["N", 0.6667, 0.1667, 0.1285], ["N", 0.8333, 0.5, 0.1285], ["N", 0.0, 0.8333, 0.1285], ["N", 1.0, 0.3333, 0.1285], ["Ga", 0.1667, 0.6667, 0.1716], ["Ga", 0.3333, 1.0, 0.1716], ["Ga", 0.1667, 0.1667, 0.1716], ["Ga", 0.3333, 0.5, 0.1716], ["Ga", 0.5, 0.8333, 0.1716], ["Ga", 0.5, 0.3333, 0.1716], ["Ga", 0.6667, 0.6667, 0.1716], ["Ga", 0.8333, 1.0, 0.1716], ["Ga", 0.6667, 0.1667, 0.1716], ["Ga", 0.8333, 0.5, 0.1716], ["Ga", 0.0, 0.8333, 0.1716], ["Ga", 1.0, 0.3333, 0.1716], ["N", 0.0, 0.5, 0.1857], ["N", 0.1667, 0.8333, 0.1857], ["N", 0.0, 0.0, 0.1857], ["N", 0.1667, 0.3333, 0.1857], ["N", 0.3333, 0.6667, 0.1857], ["N", 0.3333, 0.1667, 0.1857], ["N", 0.5, 0.5, 0.1857], ["N", 0.6667, 0.8333, 0.1857], ["N", 0.5, 0.0, 0.1857], ["N", 0.6667, 0.3333, 0.1857], ["N", 0.8333, 0.6667, 0.1857], ["N", 0.8333, 0.1667, 0.1857], ["Ga", 0.0, 0.5, 0.2289], ["Ga", 0.1667, 0.8333, 0.2289], ["Ga", 0.0, 0.0, 0.2289], ["Ga", 0.1667, 0.3333, 0.2289], ["Ga", 0.3333, 0.6667, 0.2289], ["Ga", 0.3333, 0.1667, 0.2289], ["Ga", 0.5, 0.5, 0.2289], ["Ga", 0.6667, 0.8333, 0.2289], ["Ga", 0.5, 0.0, 0.2289], ["Ga", 0.6667, 0.3333, 0.2289], ["Ga", 0.8333, 0.6667, 0.2289], ["Ga", 0.8333, 0.1667, 0.2289], ["N", 0.1667, 0.6667, 0.243], ["N", 0.3333, 1.0, 0.243], ["N", 0.1667, 0.1667, 0.243], ["N", 0.3333, 0.5, 0.243], ["N", 0.5, 0.8333, 0.243], ["N", 0.5, 0.3333, 0.243], ["N", 0.6667, 0.6667, 0.243], ["N", 0.8333, 1.0, 0.243], ["N", 0.6667, 0.1667, 0.243], ["N", 0.8333, 0.5, 0.243], ["N", 0.0, 0.8333, 0.243], ["N", 1.0, 0.3333, 0.243], ["H", 0.3333, 1.0, 0.2654], ["H", 0.1667, 0.1667, 0.2654], ["H", 0.3333, 0.5, 0.2654], ["H", 0.5, 0.8333, 0.2654], ["H", 0.6667, 0.6667, 0.2654], ["H", 0.6667, 0.1667, 0.2654], ["H", 0.8333, 0.5, 0.2654], ["H", 0.0, 0.8333, 0.2654], ["H", 1.0, 0.3333, 0.2654], ["O", 0.7986, 0.4507, 0.9164], ["O", 0.2846, 0.1895, 0.8879], ["Y", 0.9759, 0.9533, 0.7296], ["O", 0.5087, 0.7914, 0.9115], ["Be", 0.1731, 0.7094, 0.6694], ["O", 0.1973, 0.0709, 0.7055], ["O", 0.6687, 0.912, 0.8567], ["Be", 0.3782, 0.8628, 0.7334], ["Y", 0.8606, 0.5884, 0.8745], ["O", 0.8745, 0.4783, 0.7028], ["O", 0.1873, 0.6703, 0.8104], ["O", 0.0684, 0.7419, 0.8508], ["Be", 0.9147, 0.056, 0.9424], ["O", 0.5215, 0.1385, 0.9082], ["O", 0.3251, 0.1036, 0.7667], ["Be", 0.8329, 0.0124, 0.7751], ["Be", 0.1335, 0.7769, 0.7655], ["O", 0.9471, 0.9242, 0.6571], ["Y", 0.1787, 0.9584, 0.8701], ["O", 0.6848, 0.1872, 0.7043], ["Y", 0.9926, 0.4689, 0.799], ["Be", 0.9791, 0.2592, 0.6724], ["Be", 0.8037, 0.3196, 0.8556], ["O", 0.2879, 0.2515, 0.8142], ["O", 0.1208, 0.3781, 0.8043], ["Y", 0.1769, 0.6385, 0.8697], ["Be", 0.9668, 0.4913, 0.9246], ["O", 0.3699, 0.0394, 0.841], ["Be", 0.3287, 0.4663, 0.8709], ["Be", 0.7588, 0.2036, 0.7586], ["Y", 0.472, 0.2978, 0.9266], ["Be", 0.8574, 0.5138, 0.7399], ["Y", 0.5714, 0.6865, 0.873], ["O", 0.3217, 0.7306, 0.6572], ["O", 0.096, 0.087, 0.7735], ["Y", 0.3604, 0.4861, 0.8109], ["O", 0.5879, 0.5801, 0.9138], ["O", 0.2958, 0.1693, 0.957], ["O", 0.8087, 0.8667, 0.7648], ["Y", 0.0564, 0.1682, 0.8209], ["Be", 0.852, 0.129, 0.7179], ["Y", 0.9967, 0.767, 0.9392], ["O", 0.8471, 0.571, 0.8147], ["Be", 0.7296, 0.418, 0.823], ["Y", 0.5333, 0.0093, 0.8707], ["Be", 0.5257, 0.1508, 0.7085], ["O", 0.561, 0.0145, 0.9594], ["O", 0.9519, 0.2854, 0.7055], ["O", 0.4873, 0.8187, 0.7262], ["Y", 0.3039, 0.2979, 0.6881], ["Be", 0.2648, 0.21, 0.7793], ["O", 0.1428, 0.8484, 0.6594], ["Be", 0.8291, 0.3236, 0.7134], ["Be", 0.2762, 0.0267, 0.7303], ["O", 0.6558, 0.3282, 0.9603], ["Be", 0.6602, 0.2082, 0.8057], ["O", 0.1704, 0.7146, 0.704], ["O", 0.2643, 0.4146, 0.9004], ["O", 0.7278, 0.3578, 0.6574], ["O", 0.9491, 0.7736, 0.7044], ["O", 0.4677, 0.8169, 0.7967], ["O", 0.0536, 0.6398, 0.909], ["O", 0.8932, 0.1753, 0.9599], ["Y", 0.8855, 0.9728, 0.8789], ["Be", 0.7874, 0.4769, 0.9503], ["Y", 0.4162, 0.9869, 0.7964], ["O", 0.401, 0.0029, 0.7179], ["O", 0.8046, 0.3123, 0.8184], ["O", 0.5833, 0.3106, 0.8073], ["O", 0.017, 0.9725, 0.8419], ["O", 0.8486, 0.0086, 0.701], ["Be", 0.0445, 0.2942, 0.9405], ["O", 0.9981, 0.8753, 0.9011], ["Be", 0.8907, 0.5087, 0.6676], ["O", 0.0401, 0.5493, 0.6568], ["O", 0.1161, 0.8528, 0.7952], ["Y", 0.6689, 0.4847, 0.6916], ["Be", 0.1587, 0.9848, 0.7747], ["O", 0.125, 0.295, 0.6601], ["Be", 0.6969, 0.995, 0.8273], ["O", 0.0003, 0.9871, 0.9604], ["O", 0.4968, 0.4779, 0.9619], ["O", 0.2557, 0.4329, 0.7179], ["Be", 0.1674, 0.2453, 0.8949], ["Be", 0.0627, 0.7502, 0.7203], ["Be", 0.3119, 0.7085, 0.7849], ["O", 0.3392, 0.595, 0.855], ["O", 0.3134, 0.8591, 0.8871], ["O", 0.6151, 0.1575, 0.7714], ["O", 0.5529, 0.0623, 0.6567], ["O", 0.7757, 0.7271, 0.8596], ["O", 0.7138, 0.5131, 0.7398], ["Be", 0.6387, 0.6166, 0.9475], ["Be", 0.9566, 0.3023, 0.8821], ["O", 0.1936, 0.8612, 0.9601], ["Y", 0.5701, 0.7566, 0.7658], ["O", 0.0715, 0.1686, 0.9246], ["O", 0.3245, 0.5821, 0.7675], ["O", 0.674, 0.8499, 0.6587], ["O", 0.5948, 0.6384, 0.8012], ["Be", 0.3105, 0.4556, 0.7492], ["O", 0.7786, 0.1985, 0.8787], ["Y", 0.1089, 0.5103, 0.7208], ["Y", 0.3723, 0.8764, 0.9344], ["O", 0.7833, 0.6226, 0.9599], ["O", 0.0376, 0.2161, 0.8702], ["O", 0.4935, 0.4683, 0.6631], ["O", 0.134, 0.8896, 0.7429], ["O", 0.6078, 0.0682, 0.8244], ["O", 0.8241, 0.1104, 0.7517], ["O", 0.8378, 0.1897, 0.6558], ["O", 0.8548, 0.3632, 0.7502], ["Be", 0.7004, 0.1972, 0.6675], ["O", 0.2888, 0.8066, 0.7619], ["O", 0.3262, 0.6932, 0.9611], ["O", 0.3001, 0.1407, 0.656], ["Y", 0.7352, 0.2091, 0.9282], ["O", 0.362, 0.3639, 0.7638], ["O", 0.6323, 0.7591, 0.9594], ["O", 0.9476, 0.5128, 0.9603], ["O", 0.6944, 0.3834, 0.8577], ["Be", 0.64, 0.852, 0.9324], ["Y", 0.5119, 0.8748, 0.681], ["Be", 0.1154, 0.7553, 0.8191], ["O", 0.5007, 0.2795, 0.7102], ["O", 0.4489, 0.4576, 0.8559], ["Be", 0.9647, 0.7916, 0.6702], ["Be", 0.1415, 0.1122, 0.9467], ["Y", 0.4496, 0.2675, 0.8478], ["Y", 0.8274, 0.7589, 0.8126], ["Y", 0.5447, 0.3282, 0.7606], ["O", 0.8514, 0.6355, 0.6576], ["O", 0.9818, 0.356, 0.9168], ["O", 0.8242, 0.0276, 0.8082], ["O", 0.1757, 0.3833, 0.9606], ["Be", 0.2111, 0.01, 0.674], ["O", 0.7833, 0.9719, 0.9221], ["Be", 0.8241, 0.9357, 0.6713], ["O", 0.0156, 0.6276, 0.7513], ["O", 0.9692, 0.4395, 0.8614], ["Y", 0.373, 0.554, 0.9376]]}, "definitions": "The barrier for holes is the channel's valence edge less the insulator's, and that for electrons is the insulator's conduction edge less the channel's. By our own rule, the glass's valence edge passes over one filled level for every 20 anions, which in oxides usually puts it 0.2 to 0.7 eV under the highest, and with nitrogen can put it further. Its conduction edge passes over up to as many empty levels that are spread over fewer than ten atoms.", "run_times": ["r²SCAN and HSE06 on the channel's crystal (4 atoms): 11 s on 16 vCPUs (Intel Xeon).", "melt, quench and vibrations of the glass with PET-MAD, 6 runs (121 atoms): 1,148 to 1,803 s each on 4 vCPUs (AMD EPYC, Intel Xeon).", "r²SCAN relaxation of the glass in the DFT code, 6 runs (121 atoms): 194 to 363 s each on 16 vCPUs (Intel Xeon).", "levels of the glass in the DFT code, once with HSE06 and twice with dielectric-dependent PBE0, 6 runs (121 atoms): 228 to 395 s each on 16 vCPUs (Intel Xeon).", "melt and quench of the insulator on the channel with PET-MAD, 10 runs (309 atoms): 752 to 1,524 s each on 16 vCPUs (AMD EPYC, Intel Xeon).", "r²SCAN relaxation of the stack in the DFT code, 10 runs (399 atoms): 554 to 1,122 s each on 16 vCPUs (Intel Xeon)."]}